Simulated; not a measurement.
{"formula": "La2Rh4SnGe3", "space_group": "P-4m2", "property": "orbital make-up of the electronic states", "method": {"name": "r²SCAN, with Löwdin's projections of the states", "program": "our DFT code", "known_error": "In our tests on 61 crystals, our DFT code and VASP agreed within 0.05 eV on a centre and 1 point on a share nine times in ten, but another choice of orbitals often changes a share by 10 to 60% of itself, and typically moves a centre by 0.1 eV, or by 0.3 for an early metal's d and 0.7 for a metal's p."}, "notes": ["Our DFT code projects the states on free atoms' orbitals, made orthogonal by Löwdin's method, and our own script averages over energy, so counts and shares are approximate.", "A shell's centre is the mean energy of the middle 80% of its filled states, over all its element's atoms, and its marks are the means around their 10% and 90% points. Its count includes its share of the bonds, so a formally empty shell has one too.", "Energies are from the Fermi level, and states are counted down to −12 eV, or −17 for La 5d, Sn 5s, Sn 5p, Ge 4s and Ge 4p. A shell may have gaps between its marks, so its centre is a mean and needn't be a level. Weight in a distant band can pull a mark far out, and the centre too.", "Densities of states are of both spins, and are converged to about 5%, except beside narrow peaks and in dips. Those at the Fermi level are averaged over about 0.1 eV, so beside a steep edge they take in its tail.", "The rest of the states lies in shells that aren't named, such as most elements' outer s, or in no orbital, as between the atoms. Most metals' empty p shells aren't projected on, so their neighbours' counts and shares take in part of that weight.", "The d shell of La is wide enough to take in part of the neighbours' states, so its weight in the filled states and at the Fermi level can be too high.", "The f shell of La is empty in the free atom, so its count is mixed in from other states, and its weight in the filled states and at the Fermi level depends much on the projection.", "These states are calculated without spin–orbit coupling, which would split Sn 5p."], "structure": {"cell": {"a": 4.309, "c": 10.401}, "sites": [["La", "2g", 0, 0.5, 0.2469], ["Rh", "1a", 0, 0, 0], ["Rh", "1b", 0.5, 0.5, 0], ["Rh", "2g", 0, 0.5, 0.6409], ["Sn", "1c", 0.5, 0.5, 0.5], ["Ge", "1d", 0, 0, 0.5], ["Ge", "2g", 0, 0.5, 0.877]], "relaxed_in": "r²SCAN", "starting_structure": "a calculated one from the Alexandria database"}, "values": {"filled_shells": {"La 5d": {"electrons_per_atom": 2.0, "centre_eV": -2.63, "lower_mark_eV": -7.6, "upper_mark_eV": -0.3}, "La 4f": {"electrons_per_atom": 0.2, "centre_eV": -1.84, "lower_mark_eV": -4.7, "upper_mark_eV": -0.2}, "Rh 4d": {"electrons_per_atom": 8.4, "centre_eV": -2.7, "lower_mark_eV": -4.5, "upper_mark_eV": -1.2}, "Sn 5s": {"electrons_per_atom": 1.3, "centre_eV": -7.94, "lower_mark_eV": -10.3, "upper_mark_eV": -3.1}, "Sn 5p": {"electrons_per_atom": 2.5, "centre_eV": -3.37, "lower_mark_eV": -7.3, "upper_mark_eV": -0.5}, "Ge 4s": {"electrons_per_atom": 1.4, "centre_eV": -9.12, "lower_mark_eV": -10.1, "upper_mark_eV": -4.4}, "Ge 4p": {"electrons_per_atom": 2.7, "centre_eV": -3.4, "lower_mark_eV": -5.4, "upper_mark_eV": -0.7}}, "states_at_the_fermi_level_per_eV_per_atom": 0.56, "mean_states_per_eV_per_atom_in_ranges_from_the_fermi_level": {"−1.5 to 0 eV": 0.57, "−0.3 to 0 eV": 0.59, "0 to 0.3 eV": 0.5, "0 to 1.5 eV": 0.52}, "shares_at_the_fermi_level_percent": {"Rh 4d": 35, "La 5d": 24, "Ge 4p": 20, "Sn 5p": 7, "La 4f": 3, "Ge 4s": 3, "Sn 5s": 1, "the rest": 6}, "states_at_the_fermi_level_per_eV_per_atom_of_its_element": {"La 5d": 0.67, "La 4f": 0.082, "Rh 4d": 0.49, "Sn 5s": 0.036, "Sn 5p": 0.42, "Ge 4s": 0.054, "Ge 4p": 0.38}}, "ground_state": {"method": "r²SCAN", "program": "our DFT code", "energy_above_hull_meV_per_atom": 30, "magnetic_order": "none"}, "notes_on_the_results": {"notes": ["Within 1.5 eV of the Fermi level the density of states, per eV and atom and averaged over about 0.1 eV, is highest (0.73) at +0.60 eV. Within 1.5 eV of the Fermi level it is lowest (0.37) at the upper end of that range."]}, "run_times": {"this_property": ["Our DFT code, r²SCAN single point with density of states (10 atoms, 256 k-points, 1,575-point k-mesh for the density of states): 31 s on 16 vCPUs (AMD EPYC)."]}}